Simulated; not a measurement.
{"formula": "VIr3", "space_group": "Pmmn", "property": "optical response and colour of a metal", "method": {"name": "r²SCAN", "program": "dft", "known_error": "In our tests on 21 metals, its reflectance near 633 nm missed the measured one by 4 percentage points in the median, but by 19 to 28 in copper, TiN and AuAl₂, and in an earlier test by 38 in VN."}, "notes": ["The spectrum is that of independent particles, without local fields or spin–orbit coupling. The free electrons' damping isn't calculated, but taken as 0.1 eV. The transitions between bands are smeared by 0.1 eV, and their lifetimes, which would smooth peaks and dips, are left out.", "A reflectance is a flat surface's at normal incidence, and the colour is that of its mirror reflection in daylight. They and ε are means over polarisations. The film is free-standing and has that mean ε, and the sunlight is AM1.5G. The sphere is far smaller than the wavelength, and a value for a range is a mean over photon energy.", "The lowest plasmon is taken as the first energy at which ε₁ rises through zero with an ε₂ under 2, or under 5 if that zero is sharp."], "caution": "The crystal's structure or ground state is in some doubt; see the notes after the results.", "values": {"unscreened_plasma_energy_of_free_electrons_eV": 4.3, "least_unscreened_plasma_energy_over_polarisations_eV": 3.83, "polarisation_of_plasmon_and_onset": "along c", "lowest_plasmon_eV": null, "interband_onset_eV": null, "reflectance_percent": {"450 nm": 68, "550 nm": 66, "633 nm": 64, "650 nm": 64}, "permittivity_at_633_nm": {"ε1": 15, "ε2": 49}, "interband_ε2": {"0.5 eV": 30, "0.75 eV": 36, "1 eV": 47, "1.25 eV": 57, "1.5 eV": 50, "2 eV": 49, "3 eV": 37, "5 eV": 10}, "colour_CIELAB": {"L*": 85, "a*": -1, "b*": -2, "C*": 2}, "sunlight_absorbed_by_an_opaque_piece_percent": 35, "daylight_through_a_10_nm_film_percent": 7, "width_of_hyperbolic_range_eV": 0.0, "absorption_of_a_small_sphere_in_water_um2_per_um3": {"400 to 700 nm": 5.5, "700 to 1350 nm": 2.3}, "mean_interband_ε2_from_800_to_2500_nm": 45}, "structure": {"origin_choice": 2, "cell": {"a": 4.317, "b": 5.429, "c": 4.712}, "sites": [["V", "2a", 0.25, 0.25, 0.1669], ["Ir", "2b", 0.25, 0.75, 0.1649], ["Ir", "4e", 0.25, 0.001, 0.6714]], "relaxed_in": "r²SCAN", "starting_structure": "a calculated one from the Alexandria database"}, "ground_state": {"method": "r²SCAN", "program": "dft", "energy_above_hull_meV_per_atom": 57, "magnetic_order": "none"}, "notes_on_the_results": {"notes": ["The free electrons' plasma energy is 4.30 eV (3.8 along a, 4.0 along b and 5.0 along c). The plasmon is given for light polarised along c, where the crystal conducts best. That polarisation's ε₁ first rises through zero at 0.84 eV, but with an ε₂ of 39 that is too damped to count as a plasmon. That polarisation has no plasmon up to 24 eV.", "Up to 8 eV, the mean ε₂ of the transitions between bands has a local peak of 57 at 1.2 eV. For light polarised along c, the ε₂ of the transitions between bands is already over 1 at 0.3 eV, the lowest energy that is looked at, so no onset is given.", "At 633 nm, depending on the polarisation, it reflects 66% along a, 64% along b and 61% along c, a contrast of 5 points.", "The absorption of a small sphere of it in water has no strong, clear peak between 0.5 and 5 eV, but rises to 39 μm² per μm³ by 5 eV. The sphere's plasmon needs ε₁ near −3.5 and a small ε₂.", "From 2.27 eV to 2.76 eV, ε₁ is negative for one polarisation and positive for another, and that is the widest of several such stretches. But to count as hyperbolic it has to be larger in size than ε₂ in both, and no such range is 0.05 eV wide. Within that stretch it comes nearest at 2.39 eV, where ε is −7.7 + 54i along a, 6.1 + 45i along b and 6.3 + 49i along c.", "The remaining notes are on the crystal's structure and ground state.", "The crystal lies 57 meV per atom above another structure of this formula, one from the Materials Project in space group P6_3/mmc.", "Another structure of this formula, a measured one (COD 1538096) in space group Pm-3m, lies 38 meV per atom below the crystal."]}, "run_times": {"this_property": ["r²SCAN single point with independent-particle optics (8 atoms, 560 k-points, 280-point k-mesh for the optics, 141 bands, k·p interpolation between the k-points): 2.0 min on 4 vCPUs (Intel Xeon)."]}}